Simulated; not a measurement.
{"formula": "AuAlS2", "space_group": "C2", "property": "Mössbauer parameters", "of": {"nucleus": "197Au"}, "method": {"name": "r²SCAN", "program": "dft", "known_error": "Those of linear gold(I) were 11 to 38% too small, and those of square-planar gold(III) up to 1.9 mm/s off, most of all where the measured one is near zero."}, "notes": ["Spin–orbit coupling is left out, which can move the gradients at and beside Au. In our tests it moved some heavy elements' by next to nothing, and Bi's in Bi₂Se₃ by over half.", "The remaining notes are on the crystal's structure and ground state.", "The gap in r²SCAN is typically 20 to 30% too narrow, by our tests.", "With spin–orbit coupling a gap in r²SCAN is usually too narrow, so it needn't be nearer the real one than the gap without."], "structure": {"cell": {"a": 8.61, "b": 9.415, "c": 6.199, "beta": 134.19}, "sites": [["Au", "4c", 0.2343, 0, 0.2438], ["Al", "2a", 0, 0.4849, 0], ["Al", "2b", 0, 0.2445, 0.5], ["S", "4c", 0.2, 0.3414, 0.9742], ["S", "4c", 0.2231, 0.6319, 0.4034]], "relaxed_in": "r²SCAN", "starting_structure": "a calculated one from the Alexandria database"}, "values": {"sites": {"Au": {"isomer_shift_mm_per_s": null, "quadrupole_splitting_mm_per_s": -5.14, "Vzz_1e21_V_per_m2": -47.1, "asymmetry": 0.41, "Vzz_axis": "towards a neighbouring S"}}}, "ground_state": {"method": "r²SCAN", "program": "dft", "energy_above_hull_meV_per_atom": 76, "magnetic_order": "none"}, "notes_on_the_results": {"notes": ["The parameters are for atoms at rest. Velocities are for the γ ray of 77.3 keV. The splitting has the sign of eQVzz, for the ground level's tabulated quadrupole moment Q of +547 mb (Stone, IAEA, INDC(NDS)-0833, 2021).", "At Au the isomer shift comes out as +1.67 mm/s.", "By Löwdin's projections in the DFT code, Au's d orbitals hold 9.68 electrons, and dxy + dx²−y² − (dxz + dyz)/2 − dz² is +0.21, with z along the axis of Vzz. These counts move charge from anions to cations, so they compare only between sites with like neighbours, and to about 0.03 electron. A positive imbalance makes Vzz more positive, but uneven p orbitals, which aren't counted, often outweigh it.", "The isomer shift is against a source in Pt, from the density at the nucleus by a straight line that is fitted to the measured shifts of 12 sites. It misses those by nearly a fifth of their range, so the shift isn't given as a value.", "The remaining notes are on the crystal's structure and ground state.", "The crystal lies 76 meV per atom above another structure of this formula, one from OQMD in space group R-3m."]}, "run_times": {"this_property": ["r²SCAN single point with electric field gradients (8 atoms, 6×6×6 k-mesh): 38 s on 4 vCPUs (Intel Xeon).", "r²SCAN single point (8 atoms, 6×6×6 k-mesh): 10 s on 4 vCPUs (AMD EPYC).", "Together these used 3.2 vCPU-minutes."]}}